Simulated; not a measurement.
{"formula": "MgAg", "space_group": "Pm-3m", "property": "the elastic constants, and the bulk, shear and Young's moduli", "method": {"name": "small strains, starting from the crystal as relaxed in revPBE", "program": "our DFT code", "run_in": "revPBE", "as_run": ["Our DFT code strained the relaxed crystal, in revPBE."], "in_general": "The cell is strained slightly along each independent direction, its atoms are relaxed, and the elastic constants are read from the stresses, in the ground state's own method and magnetic order. The moduli are Hill's means for a dense polycrystal at 0 K. They say how a perfect crystal gives at first, and nothing of when it yields or breaks. Our DFT code, VASP or ABINIT gives the forces and stresses, and our own scripts fit the constants to them. Outside our DFT code they also relax the atoms, and they correct VASP's stress for its cutoff."}, "notes": ["Our DFT code strained the relaxed crystal, in revPBE."], "caution": "Some of these results are doubtful; see the notes after them.", "structure": {"cell": {"a": 3.37}, "sites": [["Mg", "1a", 0, 0, 0], ["Ag", "1b", 0.5, 0.5, 0.5]], "relaxed_in": "revPBE", "starting_structure": "a measured one from the Crystallography Open Database"}, "values": {"bulk_modulus_in_GPa": 59, "shear_modulus_in_GPa": 27, "Young's_modulus_in_GPa": 70}, "notes_on_the_results": {"notes": ["Elastic constants in GPa (atoms relaxed under strains of about 2%): C₁₁ = 74.4, C₁₂ = 50.6, C₄₄ = 45.5.", "A polycrystal, by Hill's mean: bulk modulus 58.6 GPa, shear modulus 26.7 GPa, Young's modulus 69.5 GPa, Poisson's ratio 0.30. The crystal is so anisotropic that the mean is only a rough guide, since Reuss's and Voigt's bounds put the shear modulus between 21.4 and 32.0 GPa."]}, "run_times": {"this_calculation": ["Our DFT code, revPBE relaxation in a fixed cell for the elastic constants, 2 runs (2 atoms, 24×24×24 k-mesh, 1 step): 3 to 7 s each on 16 vCPUs."]}}